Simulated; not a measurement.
{"material": "amorphous La₂Sn₂O₇ on 4H-SiC", "family": "amorphous insulators on GaN and silicon carbide", "design": {"channel": "4H-SiC", "host": "La", "guest": "Sn", "share": 0.5, "nitrogen": 0}, "what": "band alignment of amorphous La₂Sn₂O₇ on 4H-SiC(0001)", "method": "The line-up is the mean of 10 stacks in r²SCAN, and the insulator's edges are the median of 6 vibrating cells in dielectric-dependent PBE0. All were quenched with the learned potential PET-MAD. The channel's edges are HSE06's, with spin–orbit coupling. The code is our DFT code, but for the channel's lattice and spin–orbit shift and the permittivity, which are VASP's. The interfaces are abrupt, with no interlayer. A stack has a gap if r²SCAN gives it over 0.3 eV at its one k-point. The others are averaged in, and the barriers are unsound if they are the majority. The optical permittivity is from r²SCAN in VASP.", "check_against_measurements": {"summary": "Barriers for holes were compared with 18 photoemission values from three groups, mostly of simple oxides on GaN. A change of insulator within one group's values was 0.63 eV off, against 1.03 eV for predicting no change, but among the metal oxides alone it was hardly better than predicting no change. Barriers for electrons failed the same check (1.6 eV off, no better than no change), and oxynitrides, the interface's own dipole and the other properties are unchecked.", "properties": {"barrier for holes": {"bar": "missed, with an error in a change of 0.63 eV, where 0.5 was allowed and predicting no change gives 1.03", "least_change_taken_as_resolved": "0.65 eV"}}, "failed": {"barrier for electrons": "an error in a change of 1.63 eV, against a bar of 0.50 and 1.60 for predicting no change"}}, "known_limit": "Against 12 measured cases on GaN and SiC, ten of this method's conduction edges were within about 0.8 eV, as often high as low. MgO's was about 3 eV too low, and that of an oxide of Al and Ti 1.5 eV too high. So a change in the barrier for electrons between insulators was no better than predicting none.", "caveats": ["By our own rule, a cell is partly crystallised if its cations' strongest Bragg peak is over half a perfect crystal's. Glassy ones have 0.15 to 0.4 of it, and some lie between.", "The hybrid's gaps of these glasses can miss those of real films by about 2 eV either way. Silica's is 9.9 eV against a measured 8.9 (Afanas'ev and Stesmans, 2000), and MgO's barriers on GaN are 2.3 eV for holes and 0.1 for electrons, against a measured 1.2 and 2.8 (Supardan and colleagues, 2019)."], "percent_of_stacks_with_a_gap": 40.0, "channel_gap_ev": 3.137, "values": {"electron_barrier_ev": null, "hole_barrier_ev": null, "insulator_gap_ev": 4.462, "density_g_cm3": 6.248, "optical_permittivity": 4.006}, "standard_errors_of_sampling": {"electron_barrier_ev": 0.186, "hole_barrier_ev": 0.174, "insulator_gap_ev": 0.169, "density_g_cm3": 0.073, "optical_permittivity": 0.053}, "partly_crystallised_but_counted_with_the_rest": {"stacks": "0 of 10", "cells_of_the_glass": "0 of 6"}, "definitions": "The barrier for holes is the channel's valence edge less the insulator's, and that for electrons is the insulator's conduction edge less the channel's. By our own rule, the glass's valence edge passes over one filled level for every 20 anions, which in oxides usually puts it 0.2 to 0.7 eV under the highest, and with nitrogen can put it further. Its conduction edge passes over up to as many empty levels that are spread over fewer than ten atoms.", "notes_on_the_results": {"why_null": "Most of this design's stacks have no gap, so charge can cross their interfaces and pin the line-up. The mean barriers are left null, as are those of each stack with no gap."}, "run_times": ["r²SCAN and HSE06 on the channel's crystal in our DFT code (8 atoms): 8 s on 16 vCPUs (Intel Xeon).", "melt, quench and vibrations of the glass with PET-MAD, 6 runs (99 atoms): 1,789 to 1,853 s each on 4 vCPUs (AMD EPYC).", "r²SCAN relaxation of the glass in our DFT code, 6 runs (99 atoms): 141 to 544 s each on 16 vCPUs (AMD EPYC).", "levels of the glass in our DFT code, once with HSE06 and twice with dielectric-dependent PBE0, 6 runs (99 atoms): 330 to 465 s each on 16 vCPUs (AMD EPYC).", "melt and quench of the insulator on the channel with PET-MAD, 10 runs (268 atoms): 688 to 6,165 s each on 16 vCPUs (AMD EPYC, Intel Xeon).", "r²SCAN relaxation of the stack in our DFT code, 10 runs (364 atoms): 269 to 639 s each on 16 vCPUs (AMD EPYC, Intel Xeon)."]}